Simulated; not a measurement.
{"formula": "MgZnO2", "space_group": "I-42d", "property": "orbital make-up of the electronic states", "method": {"name": "r²SCAN, with Löwdin's projections of the states", "program": "our DFT code", "known_error": "In our tests on 61 crystals, our DFT code and VASP agreed within 0.05 eV on a centre and 1 point on a share nine times in ten, but another choice of orbitals often changes a share by 10 to 60% of itself, and typically moves a centre by 0.1 eV, or by 0.3 for an early metal's d and 0.7 for a metal's p."}, "notes": ["Our DFT code projects the states on free atoms' orbitals, made orthogonal by Löwdin's method, and our own script averages over energy, so counts and shares are approximate.", "A shell's centre is the mean energy of the middle 80% of its filled states, over all its element's atoms, and its marks are the means around their 10% and 90% points. Its count includes its share of the bonds, so a formally empty shell has one too.", "What a shell has below the lowest energy that is counted, as in the 2s bands of N, O and F, is left out, so its count can be short.", "In our tests against measurement (in arXiv:1505.05245 and arXiv:2007.11150), r²SCAN put the d states of Zn and Cd 1.6 to 3.2 eV too high.", "Energies are from the valence-band top, and states are counted down to −12 eV, or −17 for Zn 3d. A shell may have gaps between its marks, so its centre is a mean and needn't be a level. Weight in a distant band can pull a mark far out, and the centre too.", "The shares of the highest filled and the lowest empty state are means over any states that are degenerate with them. Those within 0.3 eV can differ, since a flatter band nearby can outweigh that state.", "The remaining notes are on the crystal's structure and ground state.", "The gap in r²SCAN is typically 20 to 30% too narrow, by our tests."], "caution": "Some of these results are doubtful; see the notes after them.", "values": {"filled_shells": {"Zn 3d": {"electrons_per_atom": 9.9, "centre_eV": -4.13, "lower_mark_eV": -4.9, "upper_mark_eV": -1.6}, "O 2p": {"electrons_per_atom": 5.5, "centre_eV": -2.15, "lower_mark_eV": -4.7, "upper_mark_eV": -0.4}}, "shares_within_0.3_eV_of_the_valence_band_top_percent": {"O 2p": 79, "Zn 3d": 19, "the rest": 2}, "shares_within_0.3_eV_of_the_conduction_band_bottom_percent": {"O 2p": 7, "the rest": 93}, "shares_of_the_highest_filled_state_percent": {"O 2p": 80, "Zn 3d": 19, "the rest": 2}, "shares_of_the_lowest_empty_state_percent": {"O 2p": 3, "the rest": 97}}, "structure": {"cell": {"a": 4.541, "c": 9.161}, "sites": [["Mg", "4a", 0, 0, 0], ["Zn", "4b", 0, 0, 0.5], ["O", "8d", 0.2472, 0.25, 0.125]], "relaxed_in": "r²SCAN", "starting_structure": "a calculated one from the Alexandria database"}, "ground_state": {"method": "r²SCAN", "program": "our DFT code", "energy_above_hull_meV_per_atom": 69, "magnetic_order": "none"}, "notes_on_the_results": {"notes": ["The rest of the states lies in shells that aren't named, such as most elements' outer s, or in no orbital, as between the atoms. At the conduction-band bottom it is so large that the named shells are a poor description. Most metals' empty p shells aren't projected on, so their neighbours' counts and shares take in part of that weight.", "The remaining notes are on the crystal's structure and ground state.", "Another structure of this formula, one from the Materials Project in space group R-3m, lies 19 meV per atom below the crystal."]}, "run_times": {"this_property": ["Our DFT code, r²SCAN single point with density of states (8 atoms, 6×6×6 k-mesh, 14×14×14 k-mesh for the density of states): 9 s on 16 vCPUs (AMD EPYC)."]}}